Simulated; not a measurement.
{"formula": "Ag2ZrTe3", "space_group": "P2_1/m", "property": "one free layer's structure and bands, and the energy to peel it off the crystal", "method": {"name": "r²SCAN+rVV10, with HSE06 for the gap that is marked so", "program": "dft", "known_error": "In our tests its exfoliation energies lay within the wide scatter of measurements for three crystals and 35% under the one measurement for a fourth, the gaps of 11 monolayers were on average a fifth narrower than tunnelling spectra give on a substrate (which itself narrows them), and the ionisation energies of three dichalcogenides were within 0.15 eV of the usual values on a substrate, so that with the narrow gaps their affinities came out 0.4 to 0.6 eV too large, while wide-gap BN's ionisation energy was 1.5 eV too small. Those tests were all without HSE06."}, "notes": ["The layer's other figures leave out spin–orbit coupling.", "The shortest contact between the crystal's layers is Te–Te.", "The layer was relaxed with about 14 Å of vacuum between its images, keeping its symmetry, and wasn't tested for distortions or unstable vibrations. Its cell is converged to about 0.3% by its stress, with any steps made between relaxations in fixed cells.", "The space group and the ground state are the bulk crystal's, as are the sizes of the errors in the later notes, though their warnings about the method hold for the layer too.", "The remaining notes are on the crystal's structure and ground state.", "r²SCAN+rVV10 puts Cu's and Ag's filled d levels too high, so such a compound's gap is typically 0.6 to 1.1 eV too narrow, and can close."], "caution": "Some of these results are doubtful; see the notes after them.", "values": {"exfoliation_energy_meV_per_Å2": 18.6, "exfoliation_energy_meV_per_atom": 78, "layer_band_gap_eV": 0.41, "layer_gap_is_direct": true, "layer_valence_top_at": "Γ", "layer_conduction_bottom_at": "Γ", "layer_band_gap_hse06_eV": 0.75, "layer_band_gap_with_spin_orbit_eV": 0.39, "layer_ionisation_energy_eV": 4.85, "layer_electron_affinity_eV": 4.45, "layer_magnetic_order": "none", "layer_thickness_between_outermost_nuclei_Å": 3.87, "layer_strain_when_freed_percent": 0.0, "layer_spacing_in_the_crystal_Å": 6.82, "shortest_contact_between_layers_Å": 3.87}, "structure": {"free_layer": {"layer_group_in_its_standard_setting": "p2_1/m11", "cell": {"a": 4.093, "b": 12.296, "gamma": 90.0}, "columns": ["element", "x", "y", "height_Å"], "atoms": [["Ag", 0.75, 0.9674, -0.902], ["Ag", 0.75, 0.5822, -0.047], ["Ag", 0.25, 0.4178, 0.047], ["Ag", 0.25, 0.0326, 0.902], ["Zr", 0.75, 0.2195, -0.262], ["Zr", 0.25, 0.7805, 0.262], ["Te", 0.25, 0.1052, -1.935], ["Te", 0.75, 0.3998, -1.867], ["Te", 0.75, 0.7545, -1.827], ["Te", 0.25, 0.2455, 1.827], ["Te", 0.25, 0.6002, 1.867], ["Te", 0.75, 0.8948, 1.935]], "relaxed_in": "r²SCAN+rVV10"}, "bulk_crystal": {"cell": {"a": 7.793, "b": 4.093, "c": 10.917, "beta": 99.71}, "sites": [["Ag", "2e", 0.0625, 0.25, 0.4249], ["Ag", "2e", 0.5952, 0.25, 0.0784], ["Zr", "2e", 0.2347, 0.25, 0.7121], ["Te", "2e", 0.5806, 0.25, 0.8153], ["Te", "2e", 0.7023, 0.25, 0.4749], ["Te", "2e", 0.9511, 0.25, 0.1674]], "relaxed_in": "r²SCAN+rVV10", "starting_structure": "a calculated one from the Alexandria database"}}, "ground_state": {"method": "r²SCAN+rVV10", "program": "dft", "energy_above_hull_meV_per_atom": 44, "magnetic_order": "none"}, "notes_on_the_results": {"notes": ["Where the edges lie is less sure than the gap, since other valleys may come close.", "In HSE06, by the DFT code, at the same positions and without spin–orbit coupling, the layer's gap is 0.75 eV, direct or nearly so. The crystal's gap in HSE06 is 0.68 eV.", "In the DFT code's r²SCAN+rVV10, the layer's gap is 0.39 eV with spin–orbit coupling and 0.41 eV without. The gaps alone don't show whether it has inverted the bands.", "The remaining notes are on the crystal's structure and ground state.", "Another structure of this formula, one built by analogy with a form of Cu₂ZrTe₃, in space group C2/m, lies 38 meV per atom below the crystal."]}, "run_times": {"this_property": ["r²SCAN+rVV10 single point, 9 runs (12 atoms, 144 k-points): 12 to 29 s each on 16 vCPUs (Intel Xeon), summing to 3.0 min.", "r²SCAN+rVV10 single point, 3 runs (12 atoms): from 27 s (12 k-points) to 30 s (24 k-points, cell with vacuum) on 4 vCPUs (Intel Xeon), summing to 87 s.", "r²SCAN+rVV10 relaxation in a fixed cell, 3 runs (12 atoms, 24 k-points, cell with vacuum): from 9 s (6 steps) to 22 s (7 steps) on 16 vCPUs, summing to 41 s.", "r²SCAN+rVV10 single point with band energies, 4 runs (12 atoms, 24 k-points, cell with vacuum): from 18 s (bands at 16 k-points) to 44 s (bands at 75 k-points) on 16 vCPUs (Intel Xeon), summing to 2.0 min.", "HSE06 single point with band energies (12 atoms, 10 k-points, bands at 1 k-point, cell with vacuum): 55 s on 32 vCPUs (Intel Xeon).", "HSE06 single point with band energies (12 atoms, 48 k-points, bands at 3 k-points): 49 s on 16 vCPUs (Intel Xeon).", "HSE06 single point (12 atoms, 10 k-points, cell with vacuum): 18 s on 32 vCPUs (Intel Xeon).", "HSE06 single point (12 atoms, 48 k-points): 71 s on 16 vCPUs (Intel Xeon).", "r²SCAN+rVV10+SOC single point with band energies, 2 runs (12 atoms, 12 k-points): 27 s (bands at 10 k-points) and 46 s (with a search for the band edges over many further k-points) on 16 vCPUs (Intel Xeon).", "Together these used 3.1 vCPU-hours."]}}